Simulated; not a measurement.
{"formula": "HfZr2Ni2", "space_group": "P4/mbm", "property": "optical response and colour of a metal", "method": {"name": "r²SCAN", "program": "dft", "known_error": "In our tests on 21 metals, its reflectance near 633 nm missed the measured one by 4 percentage points in the median, but by 19 to 28 in copper, TiN and AuAl₂, and in an earlier test by 38 in VN."}, "notes": ["The spectrum is that of independent particles, without local fields or spin–orbit coupling. The free electrons' damping isn't calculated, but taken as 0.1 eV. The transitions between bands are smeared by 0.1 eV, and their lifetimes, which would smooth peaks and dips, are left out.", "A reflectance is a flat surface's at normal incidence, and the colour is that of its mirror reflection in daylight. They and ε are means over polarisations. The film is free-standing and has that mean ε, and the sunlight is AM1.5G. The sphere is far smaller than the wavelength, and a value for a range is a mean over photon energy. The dip is the lowest clear local minimum from 390 to 750 nm, and its place is only rough.", "The lowest plasmon is taken as the first energy at which ε₁ rises through zero with an ε₂ under 2, or under 5 if that zero is sharp. The strongest peak of energy loss can lie far higher. Over 8 eV ε₁ often grazes zero, so the plasmon can be many eV wide, and another zero could have counted. Its energy hasn't been tested against measurement."], "structure": {"cell": {"a": 7.294, "c": 3.296}, "sites": [["Hf", "2a", 0, 0, 0], ["Zr", "4h", 0.1677, 0.6677, 0.5], ["Ni", "4g", 0.3753, 0.8753, 0]], "relaxed_in": "r²SCAN", "starting_structure": "a calculated one from the Alexandria database"}, "values": {"unscreened_plasma_energy_of_free_electrons_eV": 2.68, "least_unscreened_plasma_energy_over_polarisations_eV": 2.14, "polarisation_of_plasmon_and_onset": "along c", "lowest_plasmon_eV": 14.95, "interband_onset_eV": null, "reflectance_percent": {"450 nm": 51, "550 nm": 57, "633 nm": 60, "650 nm": 62}, "permittivity_at_633_nm": {"ε1": -6.3, "ε2": 19}, "dip_in_reflectance": {"wavelength_nm": 400, "reflectance_percent": 46}, "interband_ε2": {"0.5 eV": 99, "0.75 eV": 64, "1 eV": 58, "1.25 eV": 43, "1.5 eV": 32, "2 eV": 18, "3 eV": 13, "5 eV": 8.1}, "plasmonic_quality_−ε1/ε2_at_633_nm": 0.34, "colour_CIELAB": {"L*": 80, "a*": -1, "b*": 6, "C*": 6}, "sunlight_absorbed_by_an_opaque_piece_percent": 38, "daylight_through_a_10_nm_film_percent": 24, "width_of_hyperbolic_range_eV": 0.0, "absorption_of_a_small_sphere_in_water_um2_per_um3": {"400 to 700 nm": 16, "700 to 1350 nm": 3.9}, "mean_interband_ε2_from_800_to_2500_nm": 56}, "ground_state": {"method": "r²SCAN", "program": "dft", "energy_above_hull_meV_per_atom": 63, "magnetic_order": "none"}, "notes_on_the_results": {"notes": ["The free electrons' plasma energy is 2.68 eV (2.1 across c and 3.5 along c). The plasmon is given for light polarised along c, where the crystal conducts best. That polarisation's ε₁ first rises through zero at 3.00 eV, but with an ε₂ of 10 that is too damped to count as a plasmon. The lowest zero that is sharp, or has little loss, is the plasmon at 14.95 eV.", "For light polarised along c, the ε₂ of the transitions between bands is already over 1 at 0.3 eV, the lowest energy that is looked at, so no onset is given. A clear window, in which it stays under 1 just above the plasmon, is looked for only where the plasmon lies under 5 eV.", "At 633 nm, by axis, ε is −1.7 + 19i across c and −15 + 18i along c. Depending on the polarisation, it reflects 55% across c and 72% along c, a contrast of 17 points.", "The absorption of a small sphere of it in water has no strong, clear peak between 0.5 and 5 eV, but rises to 65 μm² per μm³ by 5 eV. The sphere's plasmon needs ε₁ near −3.5 and a small ε₂.", "From 0.3 eV, the lowest energy that is looked at, to 1.05 eV, ε₁ is negative for one polarisation and positive for another, and that is the widest of several such stretches. But to count as hyperbolic it has to be larger in size than ε₂ in both, and no such range is 0.05 eV wide. Within that stretch it comes nearest at 0.33 eV, where ε is 27 + 110i across c and −43 + 172i along c."]}, "run_times": {"this_property": ["r²SCAN single point with independent-particle optics (10 atoms, 350 k-points, 175-point k-mesh for the optics, 190 bands, k·p interpolation between the k-points): 88 s on 4 vCPUs (AMD EPYC)."]}}